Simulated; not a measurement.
{"property": "adsorption energy beyond DFT", "adsorbate": "TiCl4", "adsorbate_name": "titanium tetrachloride", "adsorbate_formula": "Cl4Ti", "surface": "bare TiN(100)", "series": ["Adsorption of compounds of Ti on bare TiN(100), changing the ligands", "Adsorption of the compounds MCl4 on bare TiN(100), changing the central atom M", "Adsorption of TiCl4 on the bare (100) faces of cubic nitrides and carbides, changing the compound", "Adsorption of TiCl4 on the metals, nitrides and oxides that meet in selective deposition, changing the surface"], "definition": "The energy of the slab with one adsorbate, less those of the relaxed clean slab and the free adsorbate, so that a negative one means binding. It has no zero-point, thermal or spin–orbit term.", "slab": "The slab was cut from the bulk crystal, with 4 atomic layers. The lowest 2 are held at the bulk's places. Its cell has 52 Ti and 52 N, and one adsorbate on one side, which is 0.86 per nm².", "structures": "A value beyond DFT is from single points on r²SCAN+rVV10's lattice and structures, and not at its own minimum. The structure with the adsorbate is the lowest found in which it stays whole, from poses that learned potentials proposed. Its Ti is bonded to 1 N of the surface; 4 of its Cl are each bonded to 1 Ti of the surface.", "methods": {"RPA": "Exact exchange and the RPA's correlation on PBEsol's orbitals, with PAW, cutoffs of 570 eV for the orbitals and 200 eV for the response, and the DFT code's own corrections for that cutoff and for the mesh. It takes the whole slab, without spin, in a cell 22 Å high, with a shifted 2×2 mesh, and the free adsorbate in a box. The slab has Fermi–Dirac smearing of 0.1 eV.", "the functionals": "Plane-wave PAW DFT, with a dipole correction and Gaussian smearing of 0.2 eV, extrapolated to none. r²SCAN+rVV10 relaxed the slabs at a cutoff of 570 eV with a shifted 2×2 mesh, and their energies are single points with a Γ-centred 3×3 mesh. rev-vdW-DF2 and vdW-DF2 each relaxed the lowest structure and its references again, with no search of its own (so a looser form may be lower in it) and with the slab scaled to its own lattice, at 510 eV (570 for vdW-DF2). The free adsorbate is in a box, at Γ with 0.01 eV of smearing. The DFT code's cutoffs are the middle of a smooth edge, and its single points have its search for lower electronic states. The slab's runs have no spin, and that with the adsorbate was tested for a magnetic state."}, "known_errors": {"beyond DFT": "This sort of face and adsorbate is unchecked against measurements. In tests of convergence alone, a finer mesh or a higher response cutoff moved the RPA by 0.01 eV (1%) on average.", "the functionals": "Against 5 measured energies of small molecules on RuO₂, IrO₂ and TiN, r²SCAN+rVV10 failed our check. It missed them by 0.47 eV on average (41% of their mean), mostly binding too strongly. The other methods' errors in the energies were 31% in rev-vdW-DF2, 17% in vdW-DF2 and 36% in RPBE. None of those adsorbates had Cl or Ti. Against the RPA on its own structures, on Cu, Ru, Mo and TiN, r²SCAN+rVV10 bound molecules more strongly by 0.42 eV on average (44%, in 38 cases), and atoms and radicals by 0.45 eV (12%, in 17). rev-vdW-DF2 did so by 21% and 13%. In 70 random cases, two searches that were at least as thorough as this one differed by over 0.05 eV in five (by up to 1.2 eV, or about 50%), and in a sixth only one of them found a minimum with the molecule whole. So a lower structure is missed in a few per cent or more. In 25 cases, 1.3 to 2 times the area moved the energy by 0.02 eV on average (1%), and 0.19 at most. On ten metallic faces two more held layers moved CO's and O's energies by 0.06 eV on average (2%), and by 0.13 at most. "}, "adsorption_energy_eV": {"RPA": -4.17, "r²SCAN+rVV10": -4.39, "rev-vdW-DF2": -3.85, "vdW-DF2": -3.28}, "agreement": "All the methods agree on the sign.", "structure": {"about": "In Å, from the slab's nearest atom, with z along the outward normal.", "cell_ang": [[10.77, 0.0, 0.0], [0.0, 10.77, 0.0], [0.0, 0.0, 27.0]], "adsorbate": ["Ti 0.00 0.00 1.95", "Cl 0.46 -2.30 2.39", "Cl -2.30 -0.46 2.39", "Cl -0.46 2.30 2.39", "Cl 2.30 0.46 2.39"], "nearest_atoms_of_the_slab": ["N 0.00 0.00 0.00", "Ti -0.42 2.14 -0.10", "Ti 2.14 0.42 -0.10", "Ti -2.14 -0.42 -0.10", "Ti 0.42 -2.14 -0.10", "N -0.84 4.18 -0.14", "N -4.17 -0.84 -0.14", "N 0.84 -4.17 -0.14", "N 4.17 0.84 -0.14", "N -1.67 -2.51 -0.15", "N 1.67 2.51 -0.15", "N -2.51 1.67 -0.15", "N 2.51 -1.67 -0.15", "Ti -2.91 3.73 -0.25", "Ti -3.73 -2.91 -0.25", "Ti 3.73 2.91 -0.25", "Ti 2.92 -3.73 -0.25", "Ti -4.57 1.25 -0.25", "Ti -1.25 -4.57 -0.25", "Ti 4.57 -1.25 -0.25", "Ti 1.25 4.57 -0.25"]}, "run_times": ["the RPA on PBEsol's orbitals, in the DFT code (109 atoms): 207 s on one H200.", "the RPA on PBEsol's orbitals, in the DFT code (104 atoms): 227 s on one H100.", "the RPA on PBEsol's orbitals, for the free adsorbate, in the DFT code (5 atoms): 21 s on one H200."]}